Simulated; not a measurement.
{"formula": "WCr4Ru", "space_group": "F-43m", "property": "Bader charges", "method": {"name": "r²SCAN, with Bader's analysis of the density", "program": "our DFT code", "known_error": "In our tests on over 100 crystals, our DFT code's and VASP's mean charges of an element differed by 0.01 e in the median, and by about 0.3 e at most, in perchlorates, where our DFT code's match a calculation with all the electrons."}, "notes": ["A Bader charge is not an oxidation state: in a salt it's usually smaller, and in an alloy it also counts how the atoms share the space.", "Our own script averages the atoms' charges, and gives any maximum of the density on a bond between two like atoms of a non-metal or metalloid to those atoms.", "Electrons between the atoms, as in an electride, count as an atom's unless the density has a maximum there.", "The values leave out spin–orbit coupling.", "The remaining notes are on the crystal's structure and ground state.", "r²SCAN puts the magnetic metals Cr, Fe and Co too low in energy beside many of their compounds, so one that has been made can seem unstable, most of all where that element is among its competing phases."], "values": {"mean_charges_e": {"W": 0.11, "Cr": 0.16, "Ru": -0.75}, "mean_basin_volumes_Å3": {"W": 16.2, "Cr": 10.5, "Ru": 16.8}}, "structure": {"cell": {"a": 6.695}, "sites": [["W", "4a", 0, 0, 0], ["Cr", "16e", 0.6267, 0.6267, 0.6267], ["Ru", "4c", 0.25, 0.25, 0.25]], "relaxed_in": "r²SCAN", "starting_structure": "a calculated one from the Alexandria database"}, "ground_state": {"method": "r²SCAN", "program": "our DFT code", "energy_above_hull_meV_per_atom": 287, "magnetic_order": "none"}, "run_times": {"this_property": ["Our DFT code, r²SCAN single point with Bader charges (6 atoms, 11×11×11 k-mesh): 23 s on 4 vCPUs (Intel Xeon)."]}}